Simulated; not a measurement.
{"formula": "Pd6AuTe", "space_group": "Fm-3m", "property": "optical response and colour of a metal", "method": {"name": "r²SCAN", "program": "dft", "known_error": "In our tests on 21 metals, its reflectance near 633 nm missed the measured one by 4 percentage points in the median, but by 19 to 28 in copper, TiN and AuAl₂, and in an earlier test by 38 in VN."}, "notes": ["The spectrum is that of independent particles, without local fields or spin–orbit coupling. The free electrons' damping isn't calculated, but taken as 0.1 eV. The transitions between bands are smeared by 0.1 eV, and their lifetimes, which would smooth peaks and dips, are left out.", "A reflectance is a flat surface's at normal incidence, and the colour is that of its mirror reflection in daylight. They and ε are means over polarisations. The film is free-standing and has that mean ε, and the sunlight is AM1.5G. The sphere is far smaller than the wavelength, and a value for a range is a mean over photon energy.", "The lowest plasmon is taken as the first energy at which ε₁ rises through zero with an ε₂ under 2, or under 5 if that zero is sharp. The strongest peak of energy loss can lie far higher. Over 8 eV ε₁ often grazes zero, so the plasmon can be many eV wide, and another zero could have counted. Its energy hasn't been tested against measurement."], "values": {"unscreened_plasma_energy_of_free_electrons_eV": 3.58, "lowest_plasmon_eV": 21.57, "interband_onset_eV": null, "reflectance_percent": {"450 nm": 56, "550 nm": 59, "633 nm": 61, "650 nm": 61}, "permittivity_at_633_nm": {"ε1": -6.0, "ε2": 23}, "interband_ε2": {"0.5 eV": 65, "0.75 eV": 65, "1 eV": 56, "1.25 eV": 40, "1.5 eV": 36, "2 eV": 22, "3 eV": 14, "5 eV": 4.7}, "plasmonic_quality_−ε1/ε2_at_633_nm": 0.26, "colour_CIELAB": {"L*": 81, "a*": 1, "b*": 3, "C*": 3}, "sunlight_absorbed_by_an_opaque_piece_percent": 37, "daylight_through_a_10_nm_film_percent": 22, "absorption_of_a_small_sphere_in_water_um2_per_um3": {"400 to 700 nm": 15, "700 to 1350 nm": 3.8}, "mean_interband_ε2_from_800_to_2500_nm": 52}, "structure": {"cell": {"a": 8.003}, "sites": [["Pd", "24d", 0, 0.25, 0.25], ["Au", "4a", 0, 0, 0], ["Te", "4b", 0.5, 0.5, 0.5]], "relaxed_in": "r²SCAN", "starting_structure": "a calculated one, made by putting other elements into a structure from the Materials Project or the Crystallography Open Database and relaxing it with the learned potential PET-OMat"}, "ground_state": {"method": "r²SCAN", "program": "dft", "energy_above_hull_meV_per_atom": 34, "magnetic_order": "none"}, "notes_on_the_results": {"notes": ["The mean ε₁ first rises through zero at 0.44 eV, but with an ε₂ of 78 that is too damped to count as a plasmon. The lowest zero that is sharp, or has little loss, is the plasmon at 21.57 eV.", "Up to 8 eV, the mean ε₂ of the transitions between bands has a local peak of 67 at 0.6 eV. It is already over 1 at 0.3 eV, the lowest energy that is looked at, so no onset is given. A clear window, in which it stays under 1 just above the plasmon, is looked for only where the plasmon lies under 5 eV.", "The absorption of a small sphere of it in water has no strong, clear peak between 0.5 and 5 eV, but rises to 104 μm² per μm³ by 5 eV. The sphere's plasmon needs ε₁ near −3.5 and a small ε₂."]}, "run_times": {"this_property": ["r²SCAN single point with independent-particle optics (8 atoms, 8×8×8 k-mesh, 142 bands, k·p interpolation between the k-points): 66 s on 4 vCPUs (AMD EPYC)."]}}